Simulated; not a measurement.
{"property": "capture of carriers at a defect's level", "host": "monoclinic HfO₂", "formula": "HfO2", "space_group": "P2_1/c", "defect": "Ba on a site of Hf next to Sc on a site of Hf", "symbol": "Ba_Hf–Sc_Hf", "level": "(-1/-2)", "series": ["Capture at the levels of Ba_Hf–Sc_Hf in monoclinic HfO₂", "Capture at the (-1/-2) level of Ba_Hf in monoclinic HfO₂, alone and with a neighbouring defect", "Capture at the (-1/-2) level of Sc_Hf in monoclinic HfO₂, alone and with a neighbouring defect"], "method": "Every value is calculated by DFT, and not measured, in our plane-wave PAW DFT code. Each is under its method's name: the screened hybrid HSE06; DD-r²SCAN, which is r²SCAN with a share of 1/ε∞ = 0.22 of unscreened exact exchange; the middle-range hybrid HISS; or plain r²SCAN, whose gap is too narrow. The cell has 144 sites, on r²SCAN's lattice, with one mean-value k-point and smooth cutoffs centred on 510 eV (HSE06 and HISS) and 540 eV (DD-r²SCAN and r²SCAN). Each charge's start came from a search of many sites, shapes and spins in r²SCAN and HSE06, on an earlier build. HSE06 relaxed those starts. To find two states that a downhill path joins, one charge's structure is then given the other charge and relaxed. Each method relaxed both states at those spins, and followed each along the line through the minima, with closed shells kept unpolarised. Lower electronic states were searched for at both minima's structures, and not at the other points. The points take a looser SCF tolerance than the default, which moved a test's energy by under 0.2 meV. Where the carrier leaves its orbital on the defect, the difference of the two curves is extended as a straight line. Levels have Kumagai and Oba's correction (Phys. Rev. B 89, 195205), and count from that method's own band edges. The ions beyond the cell are added, as a second vibration that a point charge displaces, to the relaxation energies, Huang–Rhys factors, light, barriers and cross-sections. Cross-sections follow Alkauskas, Yan and Van de Walle (Phys. Rev. B 90, 075202), on each method's anharmonic curves. All take HSE06's electron–phonon coupling with the bands within 26 meV of the edge, uncorrected for the cell's charge, and a point charge's Sommerfeld factor at HSE06's harmonic mean mass. That analysis is by our own code. There is no spin–orbit coupling, dispersion term, vibrational entropy or narrowing of the gap by vibrations.", "lab_check": {"result": "This kind missed most of the marks that were set before it was compared with measurements. Only its levels passed. The figures are HSE06's, mostly for Si, Ge and GaN, and no gate oxide or silicon nitride was checked.", "levels": "Passed in HSE06 and DD-r²SCAN, and missed in the other two. 55 of 57 were found, and missed by 0.13 eV on average (10% of the gap), and by up to 0.67. DD-r²SCAN's missed by 0.13, HISS's by 0.18 and r²SCAN's by 0.28. Differences within a host missed by 0.14 eV, which is 90% of their mean size, though those over 0.2 eV had the right sign in 93% of pairs. The only three in oxides (Ga₂O₃ and ZnO) were all about 0.4 eV too shallow (34 to 71% of their depth). HSE06's gaps of GaN and AlN are 8% too narrow, and the other hybrids' 5 to 16% too wide. Oxides' gaps may be further off.", "relaxation_energies": "Missed. 20 were too large by 0.17 eV on average (53% of the measured mean), as an offset and not a factor, and the other hybrids' were larger still. In GaN about 0.07 eV of that comes from how the measured ones are defined. Changes within a host were good to 28%, and those over 0.1 eV had the right sign in 96% of pairs. Ten phonon energies were 37% too low, largely as they leave out the ions beyond the cell.", "light": "Missed. All 16 energies were too low, by 0.45 eV on average (17%; DD-r²SCAN's missed by 12% and HISS's by 11%) and by up to 1.3 in ZnO, though changes over 0.2 eV within a host all had the right sign. Ten widths in GaN were within 11% on average, but their order was unreliable.", "cross_sections": "Missed badly. 30 of 44 got a value. The 16 that release under three times their relaxation energy were off by a median factor of 10, and by up to 10⁵. The other 14 were off by a median factor of about 6,000, and by up to 10¹⁰ or more, nearly all too low, as were all 7 at attractive centres.", "barriers": "Missed. The cross-sections' own had a value for only 11, which missed by 0.02 eV on average, or as much as their size. Of the 16 classical barriers on the curves, 8 were under 0.1 eV, and the rest were 0.12 to 2.3 eV. So a high barrier or a small cross-section here doesn't show that the real capture is slow."}, "known_error": "A random sample, of 69 levels of 25 defects, was repeated in HSE06 in a cell about twice as large, at one k-point. In gaps over 2 eV the levels moved by 0.3% of the gap on average, the relaxation energies by 1.5% of their mean and the barriers by 5% of theirs. In narrower gaps those were 1.3%, 7% and 27%, the last mostly in a few cases. Cross-sections typically moved under twofold, but at worst by over 10⁵ (in Ge). By the later, fuller set of those repeats, about one in nine distances between the minima, and one in seven Huang–Rhys factors, moved by 10% or more. Searching 26 crossings in all coordinates changed their barriers by about 20% of their mean, and lowered 5 by over 0.1 eV. In a small cell, VASP's HSE06 repeated 172 sums of the two relaxation energies to 0.3% of their mean in the wider gaps, and to 0.5% in the narrower. In one more it ended in another electronic state, and was 55% higher. A barrier that rests on an extended curve is rough. Searching 61 defects again, with three times the random moves, found a lower state at 7 of their 183 stable charges (4%).", "definitions": "Q is the mass-weighted distance along the straight line from the higher charge's minimum (x = 0) to the lower's (x = 1). A charge's relaxation energy is its energy at the other's structure above its own minimum. Its phonon energy is from the cell's curvature along Q about that minimum, and its Huang–Rhys factor counts the phonons in its relaxation. A barrier on the curves is the least classical energy at which the two states meet, with the carrier at its band's edge. Tunnelling or a crossing off the line can make a real activation energy far lower, and a repulsive centre's field adds to it. Marcus's is (released − λ)²/4λ, for the mean relaxation energy λ, where the two are within twofold. A capture is inverted if it releases more than the final charge's relaxation energy. Light's energies are vertical ones, between the level and that band's edge. They're given where they lie in the gap and both charges keep the carrier on the defect, and don't show that it glows. A width is at half height, for a Gaussian. It takes one vibration along the line for all those in the cell, and so is narrower than they would give wherever soft and stiff ones both take part. A cross-section is for direct capture by many phonons alone, into one final structure, and is the coefficient over √(3kT/m), with the density-of-states mass. It leaves out capture through excited or hydrogen-like states, other vibrations, Auger capture and light, so a real one can be far larger. The carrier is taken to be in its band, though many oxides trap holes by themselves. A host's atom between the sites, with an empty site beside it, has sometimes just swung aside by about 1 Å, with its bonds whole. A small v is a vacancy.", "notes_with_values_in_HSE06_unless_they_name_another_method": ["In this host HSE06 traps a hole with no defect, about 0.11 eV from its band's edge. So a defect binds one only by as much as its level is deeper than that.", "Some of these results are doubtful; see the notes after them."], "band_gap_eV": {"HSE06": 5.72, "DD-r²SCAN": 6.58, "HISS": 6.58, "r²SCAN": 4.59}, "level_above_valence_band_eV": {"HSE06": 2.14, "DD-r²SCAN": 2.45, "HISS": 2.76, "r²SCAN": 1.19}, "distance_between_the_minima_u½Å": {"HSE06": 4.27, "DD-r²SCAN": 4.26, "HISS": 4.31, "r²SCAN": 4.4}, "longest_move_of_an_atom_Å": {"HSE06": 0.45, "DD-r²SCAN": 0.45, "HISS": 0.47, "r²SCAN": 0.46}, "part_of_each_relaxation_energy_from_ions_beyond_the_cell_eV": 0.28, "states": [{"charge": -1, "net_spin_μB": 0, "structure_in_HSE06": "One O lies between the sites, with 1 O at 1.44 Å, 1 Sc at 2.06 Å, 2 Hf at 2.12 to 2.77 Å and 1 Ba at 2.67 Å. One Sc lies 0.43 Å from a 7-fold site of Hf, with 7 O at 1.98 to 2.79 Å. One Ba lies 0.62 Å from a 7-fold site of Hf, with 9 O at 2.35 to 3.34 Å. A 3-fold site of O is empty, 1.20 Å from the O, 2.41 Å from the Sc and 1.48 Å from the Ba.", "relaxation_energy_eV": {"HSE06": 2.36, "DD-r²SCAN": 2.47, "HISS": 2.92, "r²SCAN": 1.48}, "phonon_energy_meV": {"HSE06": 51, "DD-r²SCAN": 51, "HISS": 54, "r²SCAN": 45}, "Huang_Rhys_factor": {"HSE06": 44.0, "DD-r²SCAN": 46.0, "HISS": 52.0, "r²SCAN": 30.0}}, {"charge": -2, "net_spin_μB": 1, "structure_in_HSE06": "One Sc lies on a 7-fold site of Hf, with 7 O at 2.01 to 2.80 Å. One Ba lies 0.44 Å from a 7-fold site of Hf, with 8 O at 2.36 to 3.22 Å. Those two atoms are 3.66 Å apart. Of the host's other atoms, these have drawn together: O–Hf from 3.57 to 2.80 Å.", "relaxation_is_a_rough_one_from_an_extended_curve_in": "HSE06, HISS and r²SCAN", "relaxation_energy_eV": {"HSE06": 3.99, "DD-r²SCAN": 4.1, "HISS": 4.4, "r²SCAN": 3.59}, "phonon_energy_meV": {"HSE06": 33, "DD-r²SCAN": 34, "HISS": 34, "r²SCAN": 31}, "Huang_Rhys_factor": {"HSE06": 110.0, "DD-r²SCAN": 120.0, "HISS": 120.0, "r²SCAN": 110.0}}], "electron_capture": {"reaction": "Ba_Hf–Sc_Hf(-1) + e⁻ → Ba_Hf–Sc_Hf(-2)", "centre": "repulsive", "energy_released_eV": {"HSE06": 3.58, "DD-r²SCAN": 4.13, "HISS": 3.82, "r²SCAN": 3.4}, "barrier_rests_on_an_extended_curve_in": "HSE06, HISS and r²SCAN", "barrier_on_the_curves_eV": {"HSE06": 0.01, "DD-r²SCAN": 0.0, "HISS": 0.02, "r²SCAN": 0.0}, "Marcus's_barrier_eV": {"HSE06": 0.01, "DD-r²SCAN": 0.05, "HISS": 0.0}, "no_cross_section": "No usable electron–phonon coupling was obtained."}, "hole_capture": {"reaction": "Ba_Hf–Sc_Hf(-2) + h⁺ → Ba_Hf–Sc_Hf(-1)", "centre": "attractive", "energy_released_eV": {"HSE06": 2.14, "DD-r²SCAN": 2.45, "HISS": 2.76, "r²SCAN": 1.19}, "barrier_on_the_curves_eV": {"HSE06": 0.02, "DD-r²SCAN": 0.0, "HISS": 0.01, "r²SCAN": 0.06}, "Marcus's_barrier_eV": {"HSE06": 0.08, "DD-r²SCAN": 0.05, "HISS": 0.06}, "absorbed_light_that_frees_the_carrier_eV": {"DD-r²SCAN": 6.55}, "no_cross_section": "No usable electron–phonon coupling was obtained."}, "agreement_between_methods": {"the_level_lies": {"in the gap's lower half": "HSE06, DD-r²SCAN, HISS and r²SCAN"}, "the_lower_barrier_on_the_curves_is": {"neither, within 0.05 eV or both too high": "HSE06, DD-r²SCAN and HISS", "the electron's": "r²SCAN"}, "the_electron's_capture_is": {"not inverted": "HSE06, HISS and r²SCAN", "inverted": "DD-r²SCAN"}, "the_hole's_capture_is": {"not inverted": "HSE06, DD-r²SCAN, HISS and r²SCAN"}, "range_of_λ_among_the_hybrids_as_percent_of_its_mean": 14}, "atoms_in_HSE06": {"orbital_that_takes_the_carrier": "By Löwdin's projections at x = 0.5 and one k-point, which can make like atoms differ, it has 43% on O2 (mostly p) and 43% on O1 (mostly p), and 1% on the half of the atoms that is furthest from the defect.", "bonds_and_near_distances_that_change_most_Å_from_-1_to_-2": ["O1–O2 1.443 → 2.038", "O1–Ba1 2.667 → 2.422", "O5–Ba1 2.996 → 3.217", "O12–Ba1 2.872 → 2.720", "Hf2–O2 2.240 → 2.099", "O3–Ba1 3.336 → 3.468"], "columns": "atom | place at x = 0, in Å from the defect's middle | move to x = 1, in Å | moments at x = 0 and 1, in μB | Bader charges likewise", "nearest_atoms": ["O1 | -0.84 0.06 -0.63 | 0.30 0.24 0.23 | 0.00 0.48 | -0.76 -1.07", "Sc1 | -0.93 -1.49 0.73 | 0.00 0.12 -0.10 | 0.00 0.00 | 2.14 2.16", "Ba1 | 1.50 1.07 0.16 | 0.17 0.08 -0.01 | 0.00 0.04 | 1.58 1.57", "O2 | -2.12 0.03 -1.28 | -0.17 -0.01 -0.10 | 0.00 0.43 | -0.75 -1.11", "O3 | 0.93 -2.17 0.71 | -0.02 -0.01 0.01 | 0.00 0.00 | -1.37 -1.38", "O4 | -2.06 -2.81 1.71 | 0.02 0.03 -0.03 | 0.00 0.00 | -1.40 -1.41", "O5 | -0.04 -0.40 2.26 | -0.03 -0.04 0.06 | 0.00 0.00 | -1.39 -1.37", "Hf1 | -0.48 1.11 -2.44 | -0.06 -0.07 0.10 | 0.00 0.00 | 2.71 2.73", "O6 | -1.62 -2.61 -0.96 | 0.01 0.00 -0.02 | 0.00 0.00 | -1.42 -1.42", "O7 | -2.50 -0.07 1.48 | -0.02 0.00 0.01 | 0.00 0.00 | -1.42 -1.42", "O8 | 0.82 3.25 0.74 | 0.00 0.03 0.01 | 0.00 0.00 | -1.34 -1.34", "O9 | 2.84 -0.23 1.64 | 0.02 -0.02 0.03 | 0.00 0.00 | -1.39 -1.39", "O10 | 1.19 2.07 -2.17 | -0.04 0.01 0.02 | 0.00 0.00 | -1.34 -1.35", "O11 | 3.21 -0.27 -1.22 | 0.04 -0.02 -0.02 | 0.00 0.00 | -1.39 -1.39", "O12 | 3.61 2.60 -1.06 | 0.02 0.00 -0.01 | 0.00 0.00 | -1.39 -1.40", "Hf2 | -2.71 -1.67 -2.62 | -0.01 0.04 0.01 | 0.00 0.01 | 2.75 2.75"]}, "curves_in_HSE06": {"columns": "x | Q in u½Å | the cell's energy in eV above its own minimum, of Ba_Hf–Sc_Hf(-1) | of Ba_Hf–Sc_Hf(-2). Brackets mark a point that the curve leaves out, as one charge's electrons are changing their state there or before it, and a dash one that wasn't obtained.", "points": ["-0.53 | -2.28 | 2.652 | –", "-0.42 | -1.79 | 1.443 | –", "-0.29 | -1.26 | 0.631 | –", "-0.19 | -0.81 | 0.235 | (4.114)", "0.00 | 0.00 | 0.000 | (3.645)", "0.25 | 1.07 | 0.277 | 1.960", "0.50 | 2.14 | 0.884 | 0.768", "0.75 | 3.21 | 1.550 | 0.169", "1.00 | 4.27 | 2.075 | 0.000", "1.22 | 5.22 | 2.406 | 0.107", "1.53 | 6.55 | (2.827) | 0.551", "1.89 | 8.07 | (3.470) | 1.349", "2.30 | 9.82 | – | 2.652"]}, "host_crystal": {"primitive_cell_Å": ["5.1136 0.0000 -0.0068", "0.0000 5.1816 0.0000", "-0.8647 0.0000 5.2237"], "supercell_matrix": [[-1, 2, -1], [1, 2, 1], [2, -1, -1]], "nearest_image_Å": 12.4, "means_over_directions_in_r²SCAN": {"optical_permittivity": 4.55, "static_permittivity": 17.6, "mean_longitudinal_optical_phonon_meV": 83}, "masses_of_one_band_and_valley_in_HSE06": {"electron": {"density_of_states": 1.6, "harmonic_mean": 1.3}, "hole": {"density_of_states": 3.1, "harmonic_mean": 2.7}}}, "notes_on_the_results": {"notes_with_values_in_HSE06_unless_they_name_another_method": ["At the other charge's structure Ba_Hf–Sc_Hf(-1) has a lower electronic state than the one whose values are given: by 0.38 eV in HSE06 (net spin 0 μB), 0.48 eV in DD-r²SCAN (net spin 0 μB), 0.45 eV in HISS (net spin 0 μB) and 0.30 eV in r²SCAN (net spin 0 μB).", "Ba_Hf–Sc_Hf(-2) is never the lowest charge (a negative U), by at least 0.01 eV: -1 and -3 are equal at 2.13 eV from the valence band's edge."]}, "run_times": ["HSE06 relaxation and search for lower electronic states in our DFT code, 3 runs (144 atoms): 35 to 39 s each on one H100.", "HSE06 in our DFT code: both charges' relaxations, the points of both curves, and the searches for lower electronic states (144 atoms): 259 s on one H100.", "HSE06 relaxation of the perfect supercell, and band edges in the primitive cell, in our DFT code (144 atoms): 19 s on one H200.", "HSE06 electron–phonon couplings with the band edges in our DFT code (144 atoms): 92 s on one H100.", "DD-r²SCAN in our DFT code: both charges' relaxations, the points of both curves, and the searches for lower electronic states (144 atoms): 289 s on one H100.", "DD-r²SCAN relaxation of the perfect supercell, and band edges in the primitive cell, in our DFT code (144 atoms): 17 s on one H200.", "HISS in our DFT code: both charges' relaxations, the points of both curves, and the searches for lower electronic states (144 atoms): 364 s on one H100.", "HISS relaxation of the perfect supercell, and band edges in the primitive cell, in our DFT code (144 atoms): 49 s on one H200.", "r²SCAN in our DFT code: both charges' relaxations, the points of both curves, and the searches for lower electronic states (144 atoms): 1,109 s on 32 vCPUs (Intel Xeon 6975P-C).", "r²SCAN relaxation of the perfect supercell, and band edges in the primitive cell, in our DFT code (144 atoms): 20 s on 32 vCPUs (AMD EPYC)."]}